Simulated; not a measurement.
{"formula": "BaSrMgSi2O7", "space_group": "P2_1", "property": "point defect", "of": {"defect": "P on Si's site", "site": ["Si", "2a", 0.4446, 0.4708, 0.6016]}, "method": {"name": "r²SCAN supercell at one k-point, searched from several starting structures in PBEsol, corrected for its size, and set against HSE06's band edges", "program": "VASP 6.6.1, with our DFT code for the band edges and the permittivity, and pydefect 0.10.1 for the correction"}, "notes": ["The remaining notes are on the crystal's structure and ground state.", "The gap in r²SCAN is typically 20 to 30% too narrow, by our tests."], "caution": "Some of these results are doubtful; see the notes after them.", "values": {"host_band_gap_eV": 6.3, "stable_charges": null, "transition_levels": [{"charges": "+1/0", "above_valence_band_eV": null, "below_conduction_band_eV": null}, {"charges": "0/-1", "above_valence_band_eV": null, "below_conduction_band_eV": null}], "formation_energy_with_fermi_level_at_valence_band_top_eV": {"+1": -3.22, "0": null, "-1": 7.48}, "formation_energy_with_fermi_level_in_mid_gap_eV": -0.07, "growth_for_these_energies": {"favours_the_defect": "most", "chemical_potentials_from_elements_at_0_K_eV": {"P": -0.2, "Si": -1.45}, "in_equilibrium_with": ["solid Ba₂MgSi₂O₇ from the Materials Project", "solid Sr₂MgSi₂O₇ from the Materials Project", "solid BaP₃ from the Materials Project", "solid Ba₃(PO₄)₂ from the Materials Project", "solid Mg₂SiO₄ from the Materials Project", "solid BaSr₂MgSi₂O₈ from the Materials Project"]}, "unpaired_electrons": {"+1": 0, "0": 1, "-1": 0}}, "structure": {"cell": {"a": 5.275, "b": 8.122, "c": 8.126, "beta": 90.91}, "sites": [["Ba", "2a", 0.0131, 0, 0.0881], ["Sr", "2a", 0.0042, 0.6662, 0.4162], ["Mg", "2a", 0.4979, 0.8335, 0.747], ["Si", "2a", 0.4446, 0.4708, 0.6016], ["Si", "2a", 0.4562, 0.1952, 0.8767], ["O", "2a", 0.2397, 0.6911, 0.1273], ["O", "2a", 0.2513, 0.9727, 0.4045], ["O", "2a", 0.2953, 0.4111, 0.4347], ["O", "2a", 0.3109, 0.0274, 0.8189], ["O", "2a", 0.3122, 0.642, 0.6613], ["O", "2a", 0.3357, 0.2551, 0.0503], ["O", "2a", 0.3492, 0.3333, 0.7404]], "relaxed_in": "r²SCAN", "starting_structure": "a calculated one from the Materials Project"}, "ground_state": {"method": "r²SCAN", "program": "our DFT code", "energy_above_hull_meV_per_atom": 1, "magnetic_order": "none"}, "notes_on_the_results": {"notes": ["Charges from +1 to −1 were calculated, in a supercell of 48 atoms whose images lie 9.6 Å apart. There, at one mean-value k-point, away from Γ, VASP relaxed 13 defect structures with PBEsol, and then, with r²SCAN, the best at each charge that the defect held. A relaxation stops, often at its first step in the second functional, once it is predicted to gain under 4 meV more in the first or 8 meV in the second, and that gain is counted. One that runs out of steps may have up to 50 meV left. The size correction (after Kumagai and Oba) uses a static permittivity of 7.1 to 8.4 by axis. Of two sites it is on the one that is lowest at a charge of +1, by 0.03 eV in PBEsol. Its other charges were started only there, and on another site its levels may differ.", "Aligned by the mean electrostatic potential, HSE06's valence-band top lies 0.81 eV below r²SCAN's, and its conduction-band bottom 0.27 eV above r²SCAN's, whose gap is 5.22 eV with the supercell's settings. Unless it is said below, a deep level stays put while those edges move, so its depth changes by that edge's shift.", "At a charge of +1, it has 4 O at 1.51 to 1.58 Å, where Si had 4 O at 1.61 to 1.67 Å. At a charge of −1, it has 3 O at 1.55 to 1.68 Å, where Si had 4 O at 1.61 to 1.67 Å (of which 1 O is now 3.66 Å away), and lies 0.9 Å off the site, and one O atom has moved 1.2 Å away from the defect's site. At a charge of 0 the defect has the localised electron. 28% of its orbital is on one P, with 61% in all on three O nearby. The P's 4 bonds to O, of 1.51 to 1.58 Å, lengthen by between 0.07 and 0.17 Å. The P moves 0.32 Å relative to those neighbours.", "These energies put the crystal 1 meV per atom above its competing phases of other formulas, which is within the functional's error, so it is taken as level with them, which narrows the chemical potentials' range or fixes them.", "The following capture's numbers are only for information, and aren't settled, since the energy of one of its two charges isn't. At a charge of 0 the defect can capture a hole from the valence-band top, which frees 5.25 eV. The atoms then move, by 2.7 amu^½ Å in mass-weighted distance, and give 2.96 eV to phonons, so the emission peaks at 2.29 eV. Of that relaxation, 0.51 eV is the correction for the cell's size, mostly for the ions' polarisation beyond it. The motion and its forces are only those within the cell. By the forces that set off that motion, the phonons' mean energy is 71 meV, and so the Huang–Rhys factor is 42. That makes the band 1.08 eV wide at half its height in the cold, and 1.15 eV at 300 K. The two states' parabolas cross 0.44 eV up, which is the classical barrier to capture without light. Any error in HSE06's gap passes into these energies.", "At a charge of 0 the electron is loosely trapped. In our tests such ones came out up to 1.1 eV deeper than in HSE06, so that charge's energy and levels aren't settled.", "These numbers aren't settled, and are only for information. The charges that came out stable are +1, 0 and −1. With the Fermi level at the valence-band top, the formation energy came out at 2.03 eV at a charge of 0. A localised carrier's energy is from an orbital of the distorted cell without it, and moves with its band edge from r²SCAN to HSE06. Counted from the valence-band top, the runs put the level (+1/0) at 5.25 eV and the level (0/−1) at 5.44 eV.", "O₂ is taken as no richer than at 1000 K and 1 bar, and all else is at 0 K. With the Fermi level less than 3.22 eV above the valence-band top its energy is below zero, so it would form until it had pushed the Fermi level back.", "Only the nearest neighbours are listed, so longer bonds may be left out. HSE06 often makes so wide a gap too narrow, by a few tenths of an eV or, in the widest, by over 2 eV, so levels may lie further from one edge or both than is given, and one just inside the true gap may be missed. The edges' error also passes into the formation energies of charged states, and of those with a shallow or localised carrier."], "on_the_method": {"known_error": "Twenty donors' levels were 0.15 eV from measured ones on average, but the seven deeper than 0.1 eV were 0.4 off and the worst 1.4; formation energies were 0.5 eV off for Schottky and Frenkel pairs, nearly all in halides, and a like calculation of neutral oxygen vacancies was 0.8 eV off."}}, "run_times": {"this_property": ["Our DFT code, r²SCAN single point (24 atoms, 24 k-points): 21 s on 4 vCPUs (Intel Xeon).", "Our DFT code, HSE06 single point (24 atoms, 16 k-points): 82 s on 16 vCPUs (Intel Xeon).", "Our DFT code, r²SCAN single point with band energies (24 atoms, 54 k-points, bands at 4 k-points): 32 s on 4 vCPUs (Intel Xeon).", "Our DFT code, r²SCAN DFPT Γ-point phonons, permittivity and Born charges with their ground state (24 atoms, 24 k-points, further k-points of its own for the field's response): 59 s on 16 vCPUs (AMD EPYC).", "pydefect, finite-size charge corrections, 15 runs: 1 to 3 s each on 4 vCPUs, summing to 31 s.", "Its runs, timed or not, include those on the perfect crystal, and any on an element, but not those behind its hull of competing phases."]}}